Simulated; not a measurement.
{"formula": "C6H8BrN", "space_group": "Pnma", "property": "band gap", "method": {"name": "HSE06, without phonons or spin–orbit coupling, but for the values that name the coupling", "program": "dft", "known_error": ""}, "notes": ["HSE06's band edges were sought on its k-mesh, at points where the ground state's bands lie at or near their edges, and where its own levels pointed to a narrower gap. So a place that symmetry doesn't fix is usually taken from those bands, and is only rough.", "The change that spin–orbit coupling makes to the gap is from HSE06 made self-consistent with it.", "Coordinates of k are in the reciprocal axes of the conventional cell."], "structure": {"cell": {"a": 12.748, "b": 6.211, "c": 8.278}, "sites": [["C", "4c", 0.0213, 0.25, 0.0124], ["C", "4c", 0.0737, 0.25, 0.7356], ["C", "4c", 0.1002, 0.25, 0.8989], ["C", "4c", 0.3933, 0.25, 0.6925], ["C", "4c", 0.4358, 0.25, 0.986], ["C", "4c", 0.469, 0.25, 0.8133], ["H", "4c", 0.0358, 0.25, 0.1414], ["H", "4c", 0.1344, 0.25, 0.6434], ["H", "4c", 0.1808, 0.25, 0.94], ["H", "4c", 0.3101, 0.25, 0.7168], ["H", "4c", 0.3599, 0.25, 0.4514], ["H", "4c", 0.5038, 0.25, 0.066], ["H", "8d", 0.1129, 0.6091, 0.5113], ["N", "4c", 0.4211, 0.25, 0.537], ["Br", "4c", 0.222, 0.25, 0.3115]], "relaxed_in": "r²SCAN+rVV10", "starting_structure": "a measured one from the Crystallography Open Database"}, "values": {"band_gap_eV": 3.85, "gap_type": "direct", "valence_top_at": "near k = (0, 0, 0.42)", "conduction_bottom_at": "near k = (0, 0, 0.42)", "least_direct_gap_eV": 3.85, "band_gap_with_spin_orbit_eV": 3.74, "gap_type_with_spin_orbit": "indirect, but nearly direct", "valence_top_with_spin_orbit_at": "Γ", "least_direct_gap_with_spin_orbit_eV": 3.75}, "ground_state": {"method": "r²SCAN+rVV10", "program": "dft", "energy_above_hull_meV_per_atom": 161, "band_gap_eV": 3.04, "magnetic_order": "none"}, "notes_on_the_results": {"notes": ["The remaining notes are on the crystal's structure and ground state.", "Its volume ends 7% smaller than in the measured structure from which it began. The calculation leaves out thermal and zero-point expansion."]}, "run_times": {"this_property": ["HSE06 single point with band energies (64 atoms, 12 k-points, bands at 9 k-points): 35 s on 32 vCPUs (Intel Xeon).", "HSE06 single point with band energies (64 atoms, 8 k-points, bands at 7 k-points): 53 s on 16 vCPUs (Intel Xeon).", "r²SCAN+SOC single point with band energies (64 atoms, 12 k-points, with a search for the band edges over many further k-points): 32 s on 16 vCPUs (Intel Xeon).", "HSE06+SOC single point with band energies (64 atoms, 8 k-points, bands at 1 k-point): 2.0 min on 32 vCPUs (Intel Xeon).", "r²SCAN single point, 2 runs (64 atoms): 9 s (18 k-points) and 16 s (72 k-points) on 16 vCPUs (Intel Xeon).", "r²SCAN single point with band energies, 3 runs (64 atoms, 18 k-points): from 10 s (bands at 7 k-points) to 25 s (bands at 36 k-points) on 16 vCPUs (Intel Xeon), summing to 53 s.", "Together these used 2.1 vCPU-hours."]}}